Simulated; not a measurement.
{"film": "amorphous In–Ga–Zn oxide (In:Ga:Zn = 2:3:1)", "defect": "one added Cl", "series": "Added Cl atoms in amorphous In–Ga–Zn oxide (In:Ga:Zn = 2:3:1), from site to site", "method": "Plane-wave PAW DFT in our DFT code, at the one k-point (¼, ¼, ¼) and at the film's own fixed lattice. r²SCAN found the structures, with the middle of a smooth cutoff at 330 eV in the searches and then at 540 eV. HSE06, DD-PBE0 and HISS are single points at those structures, at 510 eV. DD-PBE0 has 1/ε∞ = 0.282 of exact exchange, by the film's calculated ε∞, and HISS is a double range-separated hybrid. An even number of electrons was relaxed without spin, and then tested for a lower magnetic state in r²SCAN, but not in the hybrids. \"HSE06, relaxed\" is no single point, but has each structure converged again in HSE06. At each charge DFT relaxed starting structures about the site. Where a first round of those gave a form of the wanted sort, with an even number of electrons, a learned potential proposed more. The lowest form of that sort was taken, which needn't be the lowest in the cell. Where hops were searched, it then settled, step by step, into any lower minimum that it reaches with its charge kept, either over less than 0.2 eV or, if that minimum is no hop away, by a way no higher than its lowest hop. The film wasn't annealed about it. Only the ion Cl⁻ was searched, between the film's atoms or in the place of an O that it pushes out. The first starts lay within about 3.5 Å of the chosen O, and were followed wherever they relaxed to. A formation energy has the Fermi level at the same method's conduction edge, counts Cl from ½Cl₂ at rest, and has Kumagai and Oba's correction for a charge's images. The edges are from a 2×2×2 mesh through Γ. Electrons that spread over more than a quarter of the atoms are the band's, and give no value. Atoms' charges and spins, lengths and harmonic wavenumbers are r²SCAN's, the last with all but the defect's own atoms held. A free energy adds the ideal gases, those atoms' modes and an O₂'s spin states, less the chosen O's three modes for each O of the film that those atoms include or replace, and no other change in the film's vibrations or edges. To see whether the glass itself had relaxed, each of r²SCAN's forms was undone and relaxed, which can miss a gain. A form one hop away wasn't, and may include one. It's the end of a hop that was recorded, and others may end lower. In, Ga and Zn count as bonded to O, F or N within 2.65, 2.35 and 2.5 Å, and to Cl within 0.35 more. Two anions are bonded within 2.1 Å, or 2.3 with Cl. A metal's count of O leaves out an added O₂. Its bond to O is broken or made if it passes that length by 0.15 Å on both sides. Coordinates are in Å from the middle of the defect's anions, or from the O that has most of a lone hole, as are a form's distances to the chosen site and to other forms. The film's change leaves out any atom that is added or taken out, with its bonds.", "film's_making": "The film is modelled by 8 cubic, periodic and stoichiometric cells of 174 atoms, with no surface and no hydrogen of their own. A learned potential cooled each from a melt, at 10 K/ps from 1,900 to 700 K, at no pressure. r²SCAN relaxed the cells to zero pressure, though a cube keeps a shear stress of about 1 GPa, and aged them: it put a vacancy (neutral, and +2) or a proton at each O, or a hydride beside each metal atom, relaxed, undid that and relaxed again, and kept any form that was over 0.04 eV lower with no O–O or metal–metal bond. A wider search can still find lower ones. A sputtered or ALD film isn't made so, and its structure may differ.", "known_errors": "At 30 sites of ten such defects in three compositions, r²SCAN's search was repeated with up to twice the starts and other random shakes. Of their 55 forms, 51 kept their energy within 0.05 eV. The other four differed by 0.3 to 0.5 eV (20 to 35% of r²SCAN's mean gap), two each way, so a search can miss a lower form. In cells four times as large, relaxed again in r²SCAN at the lower cutoff and with no new search, 55 formation energies moved by 0.13 eV, and 39 levels by 0.12 (root mean squares; both about 9% of that gap). Those of charged added O, of two holes and of two trapped electrons moved by up to 0.5. At the same structures, 16 r²SCAN levels differed in VASP by 0.04 eV, and 47 formation energies by 0.08 (root mean squares; 3 and 6% of that gap).", "lab_check": "No energy or level of this defect in an amorphous film was compared with a measurement, so those and their trends with composition are unchecked. In crystals, the enthalpies of making ZnCl₂, GaCl₃ and InCl₃ from their metals' oxides and Cl₂, with O₂ given off, were compared with measured ones, at 298 K and with r²SCAN's harmonic modes. HSE06's were 0.06 eV off for each Cl (a root mean square; 25% of these small enthalpies), within our bar of 0.2 eV, r²SCAN's 28%, DD-PBE0's 24% and HISS's 9%. HSE06's changes between metals were off by 12% of the measured changes, within our bar of 50%. None has dispersion, which would lower these open crystals, so errors may cancel there. HSE06's gap of amorphous InGaZnO₄ is 21% under measured ones, and DD-PBE0's and HISS's are 8 to 9% over.", "cell": {"atoms": "In24 Ga36 Zn12 O102", "side_Å": 13.13, "film's_density_g/cm³": 5.81}, "site": "cell 6, site 72, an O that was chosen at random, apart from its cell's others", "cell's_gap_eV": {"r²SCAN": 1.62, "HSE06": 2.73, "DD-PBE0": 3.75, "HISS": 3.71, "HSE06, relaxed": 2.79}, "calculated_static_permittivity_in_the_correction": 12.9, "charges": [{"charge": "−1", "starting_structures": "45", "it_is": "a chloride ion", "its_anions": [{"atom": "Cl", "its_metals_(and_how_many_O_each_has)": "Zn at 2.40 Å (3 O), In at 2.50 Å (4 O)", "Bader_charge_e": -0.65}], "from_the_chosen_site_Å": 4.97, "film's_change": {"furthest_move": "O by 0.95 Å", "move_over_0.5_Å": "3 O, 1 Zn and 1 Ga", "bonds_broken": "2 In–O, 1 Ga–O and 2 Zn–O", "bonds_made": "2 Ga–O and 1 Zn–O"}, "atoms_within_3.5_Å_xyz": "Cl 0.00 0.00 0.00; Zn -0.75 -1.69 -1.54; In 1.61 0.37 -1.88; O 0.76 -0.50 2.77; O -2.16 -0.99 1.75; Zn 2.48 -0.43 1.62; O 3.03 0.38 -0.12; O 0.24 -0.85 -2.93; Ga -0.67 -1.71 2.61; O 0.70 2.21 -2.20; O -2.65 -1.71 -1.22", "its_own_atoms'_wavenumbers_cm⁻¹": [272, 197, 105], "formation_energy_eV": {"r²SCAN": -1.85, "HSE06": -1.91, "DD-PBE0": -2.43, "HISS": -2.67, "HSE06, relaxed": -1.96}, "of_which_the_images'_correction_in_r²SCAN_eV": 0.06, "to_add_for_a_free_energy_eV": {"against": "1 bar of Cl₂", "100 °C": 0.33}}], "notes": ["At charge −1, this is the form into which it settled while its hops were searched, 0.49 eV under the first search's lowest in r²SCAN.", "At charge −1, the film doesn't go back once the defect is undone, but in r²SCAN stays 0.08 eV over where it began."], "note_on_the_runs": "A run of rough relaxations has up to four, with the time of all and the steps of the longest.", "run_times": ["rough r²SCAN relaxations of a search, in our DFT code, 15 runs (174 to 175 atoms): 66 to 3,686 s each on 4 vCPUs (AMD EPYC, AMD EPYC 9755, Intel Xeon).", "relaxations with a learned potential, and not DFT (175 atoms): 8 s on one shared H100.", "r²SCAN relaxation and single point, in our DFT code, 4 runs (174 to 175 atoms): 164 to 270 s each on 8 vCPUs (AMD EPYC, AMD EPYC 9755).", "single points in HSE06, DD-PBE0, HISS, with the search for lower states, in our DFT code, 3 runs (174 to 175 atoms): 47 to 59 s each on one H100.", "HSE06 relaxation and single point, in our DFT code, 3 runs (174 to 175 atoms): 25 to 30 s each on one H100.", "r²SCAN force constants by finite differences, in our DFT code, 3 runs (174 to 175 atoms): 220 to 822 s each on 8 vCPUs (AMD EPYC, AMD EPYC 9755, Intel Xeon).", "the molecule Cl₂ in each method, with its modes, in our DFT code (2 atoms): 702 s on 8 vCPUs (Intel Xeon).", "single points in r²SCAN, HSE06, DD-PBE0, HISS, with the search for lower states, in our DFT code (174 atoms): 141 s on one H100.", "single points in HSE06, with the search for lower states, in our DFT code (174 atoms): 43 s on one H100."]}